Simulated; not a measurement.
{"formula": "AsS2", "space_group": "P2_1", "property": "vacancy", "of": {"defect": "As vacancy", "site": ["As", "2a", 0.4055, 0.2906, 0.4684], "charge": 0}, "method": {"name": "r²SCAN+rVV10 supercell, relaxed in a fixed cell", "program": "dft", "known_error": "In 25 pure metals the vacancy's energy was 0.3 eV from the measured one on average and up to 1.1 eV off, and five vacancies other than O's in compounds with a gap were 0.2 to 1.1 eV too low; no alloy or metallic compound was checked, and of magnetic compounds only two oxides, whose O vacancies were 0.3 and 0.9 eV too high."}, "notes": ["It is in a supercell of 72 atoms that repeats every 10.0 Å.", "In the compound the chemical potential of As is at most its element's, and wherever it is lower, the vacancy costs less by as much.", "Only the neutral defect was calculated, though in a crystal with a gap a charged one may cost less.", "An element's sites are numbered in the order in which the structure lists them.", "The remaining notes are on the crystal's structure and ground state.", "The gap in r²SCAN+rVV10 is typically 20 to 30% too narrow, by our tests."], "values": {"formation_energy_with_its_atom_put_in_its_element_eV": 1.35, "the_same_with_no_atom_moved_eV": 3.3, "element_as": "grey As (space group R-3m)", "change_of_net_moment_muB": 1.0}, "structure": {"cell": {"a": 7.154, "b": 10.007, "c": 7.922, "beta": 106.16}, "sites": [["As", "2a", 0.0355, 0, 0.3759], ["As", "2a", 0.1107, 0.5092, 0.1562], ["As", "2a", 0.2676, 0.2839, 0.9375], ["As", "2a", 0.4055, 0.2906, 0.4684], ["S", "2a", 0.0509, 0.2848, 0.6594], ["S", "2a", 0.0532, 0.2877, 0.1117], ["S", "2a", 0.237, 0.9742, 0.6592], ["S", "2a", 0.2693, 0.0007, 0.2194], ["S", "2a", 0.3186, 0.5054, 0.9783], ["S", "2a", 0.3191, 0.5065, 0.4359], ["S", "2a", 0.3616, 0.7885, 0.6858], ["S", "2a", 0.3957, 0.8154, 0.2457]], "relaxed_in": "r²SCAN+rVV10", "starting_structure": "a calculated one from the Materials Project"}, "ground_state": {"method": "r²SCAN+rVV10", "program": "dft", "energy_above_hull_meV_per_atom": 18, "magnetic_order": "none"}, "notes_on_the_results": {"notes": ["Of the sites that DFT relaxed, the cheapest is As4.", "Relaxing moves the nearest atoms: 3 S by between 0.94 Å inwards and 0.41 Å outwards. The distances that shorten by 0.4 Å or more, to under 3.6 Å, are 1 S–S from 3.48 to 2.05 Å, 1 As–S from 4.25 to 3.42 Å, 1 S–S from 4.15 to 3.47 Å and 1 S–S from 4.04 to 3.55 Å.", "The crystal's gap in r²SCAN+rVV10 is 1.43 eV, and the vacancy leaves 1.0 empty states in it, about 0.7 eV above the valence band.", "A learned potential (PET-OMat) gave DFT its first guesses. It also pushed the atoms around this vacancy to look for other minima, and the lowest that it reached in that way led DFT to a higher form. Nine further starting structures for DFT, on three of the sites, had a new bond between two of the vacancy's anions. Those gave no clearly lower form. Also relaxed: As1 from a starting structure with bonded anions, 0.07 eV higher (its largest move is S's 1.36 Å and its shortest new contact is S–S at 2.04 Å); As1 from a pushed guess, 0.25 eV higher (its largest move is S's 2.11 Å, its shortest new contact is S–S at 2.06 Å and its highest filled level lies about 0.8 eV above the valence band); As4 from a pushed guess, 0.45 eV higher (its largest move is S's 2.26 Å, its shortest new contact is S–S at 2.08 Å and its highest filled level lies about 0.3 eV above the valence band); As1 from a starting structure with bonded anions, 0.47 eV higher; As4 from a starting structure with bonded anions, 0.49 eV higher; As2 from a pushed guess, 0.53 eV higher; As3 from a pushed guess, 0.61 eV higher; As1 from its first guess, 0.68 eV higher; As2 from its first guess, 0.69 eV higher; As4 from the undistorted crystal, 0.72 eV higher; As3 from its first guess, 0.80 eV higher; As2 from the undistorted crystal, 0.91 eV higher; and 1 more."]}, "run_times": {"this_property": ["The learned potential PET-OMat, relaxations of a supercell with a vacancy (71 atoms, 4 defect positions): 64 s on 16 vCPUs (AMD EPYC).", "r²SCAN+rVV10 relaxation in a fixed cell, 40 runs (4 k-points): from 38 s (72 atoms, 6 steps) to 4.0 min (71 atoms, 13 steps) on 16 vCPUs, summing to 51 min.", "r²SCAN+rVV10 single point, 49 runs: from 13 s (24 atoms, 36 k-points) to 96 s (71 atoms, 4 k-points, spin-polarised) on 16 vCPUs (AMD EPYC), summing to 32 min.", "r²SCAN+rVV10 single point (24 atoms, 12 k-points): 17 s on 4 vCPUs (AMD EPYC).", "Together these used 22 vCPU-hours.", "Its runs, timed or not, include those on the perfect crystal, but not any shared ones behind its element's energy."]}}